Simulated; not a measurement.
{"formula": "Zr2Co12B7", "space_group": "P-6", "property": "electric field gradients and quadrupole couplings", "method": {"name": "r²SCAN", "program": "dft", "known_error": "In our tests on 74 crystals, none a known magnet or with a U, 83 quadrupole couplings lay typically 10% from the measured ones, but small ones can be far off, and in four salts with nearly degenerate d orbitals Fe's Mössbauer splittings were mostly 1.6 to 3 times too large."}, "notes": ["The gradients are for atoms at rest. Vzz is the tensor's principal value of largest size. A coupling is the size of eQVzz/h, for the isotope's tabulated quadrupole moment Q (Stone, IAEA, INDC(NDS)-0833, 2021). A site's number counts its element's sites in the structure's order.", "The remaining notes are on the crystal's structure and ground state.", "r²SCAN puts the magnetic metals Cr, Fe and Co too low in energy beside many of their compounds, so one that has been made can seem unstable, most of all where that element is among its competing phases.", "r²SCAN can give a metal moments that are too large, or that the real one lacks, and can choose the wrong order."], "caution": "The crystal's structure or ground state is in some doubt; see the notes after the results.", "values": {"sites": {"Zr1": {"Vzz_1e21_V_per_m2": 1.09, "asymmetry": 0.06, "isotope": "91Zr", "quadrupole_coupling_size_MHz": 4.64, "highest_NQR_line_MHz": 1.39}, "Zr2": {"Vzz_1e21_V_per_m2": -3.49, "asymmetry": 0.02, "isotope": "91Zr", "quadrupole_coupling_size_MHz": 14.9, "highest_NQR_line_MHz": 4.45}, "Co1": {"Vzz_1e21_V_per_m2": -1.97, "asymmetry": 0.5, "isotope": "59Co", "quadrupole_coupling_size_MHz": 20.0, "highest_NQR_line_MHz": 4.16}, "Co2": {"Vzz_1e21_V_per_m2": 2.12, "asymmetry": 0.02, "isotope": "59Co", "quadrupole_coupling_size_MHz": 21.5, "highest_NQR_line_MHz": 4.62}, "Co3": {"Vzz_1e21_V_per_m2": 2.77, "asymmetry": 0.56, "isotope": "59Co", "quadrupole_coupling_size_MHz": 28.1, "highest_NQR_line_MHz": 5.83}, "Co4": {"Vzz_1e21_V_per_m2": 6.72, "asymmetry": 0.41, "isotope": "59Co", "quadrupole_coupling_size_MHz": 68.3, "highest_NQR_line_MHz": 14.4}, "B1": {"Vzz_1e21_V_per_m2": 0.52, "asymmetry": 0.01, "Vzz_axis": "along c", "isotope": "11B", "quadrupole_coupling_size_MHz": 0.511, "highest_NQR_line_MHz": 0.256}, "B2": {"Vzz_1e21_V_per_m2": 0.41, "asymmetry": 0.67, "Vzz_axis": "along c", "isotope": "11B", "quadrupole_coupling_size_MHz": 0.399, "highest_NQR_line_MHz": 0.214}, "B3": {"Vzz_1e21_V_per_m2": 0.22, "asymmetry": 0.01, "Vzz_axis": "at right angles to c", "isotope": "11B", "quadrupole_coupling_size_MHz": 0.217, "highest_NQR_line_MHz": 0.108}}}, "structure": {"cell": {"a": 8.271, "c": 3.344}, "sites": [["Zr", "1a", 0, 0, 0], ["Zr", "1d", "1/3", "2/3", 0.5], ["Co", "3j", 0.0935, 0.3913, 0], ["Co", "3j", 0.3921, 0.2178, 0], ["Co", "3k", 0.0564, 0.7706, 0.5], ["Co", "3k", 0.5465, 0.1183, 0.5], ["B", "1e", "2/3", "1/3", 0], ["B", "3j", 0.0792, 0.6317, 0], ["B", "3k", 0.2696, 0.0499, 0.5]], "relaxed_in": "r²SCAN", "starting_structure": "a calculated one from the Alexandria database"}, "ground_state": {"method": "r²SCAN", "program": "dft", "energy_above_hull_meV_per_atom": 89, "magnetic_order": "antiferromagnetic", "kind_of_order_is_decided_in_this_method": false}, "notes_on_the_results": {"notes": ["By Löwdin's projections, B1's p orbital along the axis of Vzz holds 0.94 electrons, and the two across it 0.93 each on average; B2's p orbital along the axis of Vzz holds 0.91 electrons, and the two across it 0.95 each on average; B3's p orbital along the axis of Vzz holds 0.94 electrons, and the two across it 0.96 each on average. These counts move charge from anions to cations, so they compare only between sites with like neighbours, and to about 0.03 electron. In our tests an imbalance of under 0.2 electron followed the gradient poorly.", "At Zr1, Zr2, Co1, Co2, Co3 and Co4, a coarser mesh of k-points may change the gradient by up to a quarter, or by 0.04 × 10²¹ V/m² where it is small.", "The gradients are those of the magnetic state, whose order, uneven filling of the orbitals or slight distortion can give a site a gradient or an asymmetry that the structure's symmetry forbids. Where it makes a site's atoms differ, the largest is given. Vzz runs from +0.39 to +0.41 at B2, from −1.97 to −1.90 at Co1 and from +1.95 to +2.12 at Co2. An NQR line leaves out the hyperfine field of that order, which would split it.", "The remaining notes are on the crystal's structure and ground state.", "The magnetic order is undecided, since the lowest states are too close to rank with confidence."]}, "run_times": {"this_property": ["r²SCAN single point with electric field gradients, 2 runs (42 atoms, spin-polarised): 17 min (260 k-points) and 21 min (140 k-points) on 16 vCPUs.", "r²SCAN single point (42 atoms, 270 k-points, spin-polarised): 43 min on 16 vCPUs (Intel Xeon).", "Together these used 22 vCPU-hours."]}}